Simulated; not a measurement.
{"formula": "CaNiAl6", "space_group": "P4/mmm", "property": "surface energy and work function", "of": {"face": "(1 0 0)", "terminations": ["4 Al, with CaNiAl2 at 2.07 Å beneath it as cut", "CaNiAl2, with 4 Al at 2.07 Å beneath it as cut"]}, "method": {"name": "r²SCAN on a slab", "program": "dft", "known_error": "In our r²SCAN tests, work functions were 0.2 eV too low on average and up to 0.7 (37 faces of 16 crystals), and five elements' mean surface energies within 21% of measurement; compounds' are untested."}, "notes": ["The slab has no spin, so any moment that Ni would take up at the face is left out.", "The surface stress is rough: in our test on one face of a metal, it went from 0.8 to 1.9 N/m with the mesh and the thickness.", "The cut breaks 17.0 Al–Al (2.65 to 2.93 Å), 17.0 Ca–Al (3.19 to 3.58 Å) and 5.7 Ni–Al (2.47 Å) bonds per nm², for the two new faces together.", "The slab's two sides differ, so its energy and stress are their means, and any pair of numbers is in the order of the terminations.", "The slab is bare and stoichiometric. A learned potential (PET-OMat) chose its cut and starting positions, from which r²SCAN relaxed it, with its middle held. A reconstruction may have been missed, and no other thickness was tried."], "structure": {"cell": {"a": 4.148, "c": 8.51}, "sites": [["Ca", "1a", 0, 0, 0], ["Ni", "1b", 0, 0, 0.5], ["Al", "2h", 0.5, 0.5, 0.1488], ["Al", "4i", 0, 0.5, 0.3426]], "relaxed_in": "r²SCAN", "starting_structure": "a calculated one from the Alexandria database", "slab": {"atoms": 24, "thickness_A": 12.4, "surface_cell": {"a": 4.15, "b": 8.51, "gamma": 90.0}}}, "values": {"mean_surface_energy_J_per_m2": 1.21, "work_function_eV": [4.47, 3.63], "mean_tensile_surface_stress_averaged_over_directions_N_per_m": 1.1, "outer_atoms_move_out_from_slab_middle_A": [{"Al": {"least": -0.12, "greatest": 0.2}}, {"Ca": -0.02, "Ni": -0.12, "Al": -0.03}]}, "ground_state": {"method": "r²SCAN", "program": "dft", "energy_above_hull_meV_per_atom": 13, "magnetic_order": "none"}, "run_times": {"this_property": ["The learned potential PET-OMat, first guess at the structure, which DFT may not use (8 atoms): 7 s on 4 vCPUs (AMD EPYC).", "The learned potential PET-OMat, screening and relaxations of candidate slabs, 3 runs (at most 112 atoms): from 37 s (1 face) to 5.5 min (12 faces) on 16 vCPUs, summing to 7.0 min.", "r²SCAN relaxation in a fixed cell, 3 runs (cell with vacuum): from 38 s (32 atoms, 45 k-points, 5 steps) to 66 s (32 atoms, 36 k-points, 5 steps) on 16 vCPUs, summing to 2.5 min.", "r²SCAN single point, 4 runs: from 17 s (16 atoms, 784 k-points) to 72 s (32 atoms, 98 k-points, cell with vacuum) on 16 vCPUs (Intel Xeon), summing to 3.5 min.", "r²SCAN single point, 2 runs (8 atoms): 24 s (1,568 k-points) and 33 s (1,540 k-points) on 4 vCPUs (AMD EPYC).", "Together these used 3.5 vCPU-hours.", "These runs were for 3 cuts of its faces together."]}}